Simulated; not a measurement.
{"defect": "Si in place of Hf", "place": "2.8 Å from the electrode's outer plane at interface 1", "stack": "monoclinic HfO₂(010) between W(110) electrodes", "series": ["Si in place of the oxide's cation, in a stack of monoclinic HfO₂(010) between W(110) electrodes, by its depth", "Impurities in place of the oxide's cation at interface 1, in a stack of monoclinic HfO₂(010) between W(110) electrodes, by the element", "Si in place of the oxide's cation at the interface, for monoclinic HfO₂ between electrodes, by the electrode"], "model": "The clean cell has 243 atoms and an area of 107 Å², with sides of 10.6 and 10.2 Å. It repeats the electrode and the oxide with no vacuum, so it's a shorted capacitor with two interfaces, whose outer planes of metal are 21.1 Å apart. The electrode is 5 atomic planes of bcc W(110). It's strained by +1.9% and −1.6% in the plane, to fit the oxide, which has r²SCAN's lattice. The oxide has its exact formula, with no further oxygen for the electrode. From interface 1 to 2, its planes of 8 cations have 8, 16, 16, 16, 16, 16, 16 and 8 O atoms before, between and after them. The learned potential PET-MAD annealed its faces from 2200 K, with springs that kept the electrode whole and the layers from mixing. r²SCAN took the lowest of 3 such stacks, tried 14 local disturbances on it (none of the last round lowered it by over 0.06 eV), and relaxed its atoms and period. It is one model, and a real interface has many structures.", "method": "Plane-wave PAW DFT, with waves that fade out about a cutoff of 510 eV and end at 561, a shifted 2×2×1 k-mesh and 0.2 eV of Gaussian smearing, extrapolated to none. The meta-GGA r²SCAN relaxed all the atoms. The screened hybrid HSE06, the meta-GGA LAK and the GGA PBEsol are single points on its structures. Each functional's last run had a search for lower electronic states, and a free spin unless a note says otherwise. A hybrid gives the oxide the widest gap of these, and is the least suited to the metal. The learned potential PET-MAD relaxed 13 starts at this site. r²SCAN relaxed 3 of the resulting forms. Before r²SCAN's lowest form was chosen, another learned potential relaxed 64 distortions of the best so far, and r²SCAN relaxed 3 of the new forms that it gave. The lattice is the clean stack's. Every formation energy includes r²SCAN's step to a 4×4×1 mesh, which is +0.03 eV. The oxide's band edges are its bulk's in the same functional, lined up by the potential at its inner atoms. The cell is neutral, so any charge on the defect comes from the electrodes, whose Fermi level sets it. Every value is for this cell's 9.4 × 10¹³ defects per cm², with no correction to a lone defect. Inside the oxide that density favours smaller charges, lowers a positive defect's levels and raises a negative one's. No value has vibrations or temperature.", "known_errors": "Against 10 measured barriers for electrons, in stacks with stoichiometric interfaces, HSE06 was 1.34 eV off on average (42% of their size), mostly too low. That failed our check, as it did no better between like cases than predicting no change. Against 8 measured barriers for electrons, in stacks with oxidised interfaces, HSE06 was 0.80 eV off on average (25% of their size), mostly too low. That failed our check, as it did no better between like cases than predicting no change. A defect's shift of the barrier had the measured sign in 9 of 9 cases in HSE06, as a median over sites, though 7 of those medians were under 0.1 eV. No formation energy or size of a shift was checked. Where this model's barriers differ from a real gate's, a defect inside the oxide can take another charge there, and its energy differs by about its charge times that. In r²SCAN, doubling the cell's area (at one k-point) lowered the formation energies of charged defects inside the oxide by 0.07 to 0.21 eV in HfO₂ (four cases, averaging 3.5% of their mean size) and by 0.4 to 0.5 eV in SiO₂ (three, 23%). It moved two in amorphous Al₂O₃ by −0.1 and +0.7 eV, the second of which had rebuilt the small cell's glass, and two at an interface by up to 0.06 eV. A harder search, from other random starts, agreed within 0.02 eV in 22 of 23 sampled cases, and lowered one O vacancy in a glass by 1.4 eV (23%). Both used only PET-MAD. Further starts from another learned potential lowered 5 of 50 cases by over 0.1 eV, by a median of 0.4 eV (19%) and up to 4.8, and the method says whether this case had those. No search annealed, so a lower form can still be missed, above all in a glass.", "notes": ["In r²SCAN O81 has left its site, 1.7 Å from the electrode's outer plane at interface 1, for a place 2.6 Å away and 1.7 Å from the electrode's outer plane at interface 1. So the values are of the defect together with that rearrangement.", "In LAK the spins of far atoms differ from the clean stack's, which adds noise to that energy."], "conventions": "A formation energy exchanges atoms with Si and hcp Hf. A solid element has its r²SCAN structure and no spin, and a hybrid's energy for a metal is a doubtful zero. Edges and peaks count from the Fermi level, and the near atoms' places from the defect, with z rising through the oxide from interface 1 to 2. The barrier runs from the Fermi level to the oxide's conduction edge. The bands' shift fades towards a far electrode because the two are shorted. The barrier's shift follows that of the bands back to the nearer interface, and a positive one raises the electrode's effective work function. A peak is one in the density of Kohn–Sham states on the oxide's atoms near the defect, between −5 and +2.8 eV, and isn't a charge transition level. An orbital of both spins that lay wholly on those atoms would count as two states.", "the_site_in_the_clean_stack_in_r²SCAN": [{"atom": "Hf85", "bonds_angstrom": ["O 2.01", "O 2.04", "O 2.10", "O 2.19", "O 2.20"], "bader_charge": 2.4}], "formation_energy_eV": {"HSE06": 2.56, "LAK": 2.58, "r²SCAN": 2.78, "PBEsol": 2.43}, "electron_barrier_of_the_clean_interface_eV": {"HSE06": 1.43, "LAK": 1.17, "r²SCAN": 1.04, "PBEsol": 0.79}, "shift_of_that_barrier_eV": {"HSE06": -0.03, "LAK": 0.0, "r²SCAN": -0.03, "PBEsol": -0.03}, "agreement_of_the_functionals": {"formation_energy": "the same sign in all, with a spread of 0.35 eV, or 14% of its mean size", "shift_of_the_barrier": "within 0.02 eV of zero in some, with a spread of 0.03 eV"}, "relaxed_structure": {"r²SCAN": {"bonds_angstrom": {"Si244": {"O93": 1.7, "O96": 1.75, "O76": 1.86, "O101": 1.94}}, "new_bonds_between_host_atoms_angstrom": {"W61–O81": 2.2, "W67–O81": 2.11, "W72–O76": 2.31, "W75–O76": 2.09, "O81–Hf84": 2.11}, "broken_bonds_angstrom": {"W72–O81": 3.02, "W73–O81": 3.86, "O76–Hf90": 3.3}, "largest_move_of_a_host_atom_angstrom": {"within 5 Å": 2.58, "beyond": 0.22}, "near_atoms_angstrom": {"Si244": [0.0, 0.0, 0.0], "O93": [-0.03, -1.54, 0.71], "O96": [1.21, 0.9, 0.89], "O76": [1.2, -0.3, -1.39], "O101": [-1.23, 0.77, 1.29], "W72": [-0.72, 0.23, -2.56], "Hf111": [0.11, 2.2, 2.31], "Hf89": [-1.74, -2.75, 0.13], "Hf91": [-2.55, 2.27, 0.19], "O104": [2.56, -1.68, 1.62], "O95": [-0.86, 3.26, 0.84], "O105": [-2.69, -1.62, 1.51], "O81": [-3.3, 0.78, -1.09], "W68": [1.96, 1.03, -2.83], "Hf90": [2.92, 2.12, 0.05], "Hf109": [0.89, -2.77, 2.26], "O117": [0.93, -1.05, 3.4]}}}, "other_minima_without_the_electronic_search": {"r²SCAN": [{"eV_higher": 0.05, "bonded_to": "five O"}, {"eV_higher": 0.28, "bonded_to": "five O"}, {"eV_higher": 0.37, "bonded_to": "three O and one W"}]}, "electrons": {"HSE06": {"oxide_edges_nearest_the_defect_in_the_clean_stack_eV": {"valence": -4.23, "conduction": 1.45}, "those_edges_as_the_layer_of_defects_shifts_them_eV": {"valence": -4.24, "conduction": 1.44}, "peaks_that_it_adds_in_that_gap": [{"eV": -2.82, "state": "filled", "states_on_the_near_atoms": 0.5, "mostly_on": ["Si244", "O76", "Hf90"]}], "bader_electrons_gained_by_the_electrode": -0.67, "bader_charges": {"Si244": 2.24, "O93": -1.55, "O96": -1.54, "O76": -1.39, "O101": -1.5}, "their_changes_from_the_clean_stack": {"O93": -0.15, "O96": -0.15, "O76": -0.07, "O101": -0.08}, "spin_on_the_near_atoms_muB": 0.0, "shift_of_the_oxide's_bands_eV_by_distance_from_that_interface": {"5 Å": 0.0, "8 Å": -0.01, "11 Å": -0.04, "14 Å": -0.02, "17 Å": -0.02}}, "LAK": {"oxide_edges_nearest_the_defect_in_the_clean_stack_eV": {"valence": -3.61, "conduction": 1.19}, "those_edges_as_the_layer_of_defects_shifts_them_eV": {"valence": -3.59, "conduction": 1.21}, "peaks_that_it_adds_in_that_gap": [{"eV": -2.43, "state": "filled", "states_on_the_near_atoms": 0.5, "mostly_on": ["Si244", "O76", "Hf90", "O101"]}], "bader_electrons_gained_by_the_electrode": -0.7, "bader_charges": {"Si244": 2.23, "O93": -1.55, "O96": -1.55, "O76": -1.41, "O101": -1.5}, "their_changes_from_the_clean_stack": {"O93": -0.16, "O96": -0.15, "O76": -0.08, "O101": -0.08}, "spin_on_the_near_atoms_muB": 0.09, "shift_of_the_oxide's_bands_eV_by_distance_from_that_interface": {"5 Å": 0.02, "8 Å": 0.0, "11 Å": -0.02, "14 Å": -0.02, "17 Å": -0.02}}, "r²SCAN": {"oxide_edges_nearest_the_defect_in_the_clean_stack_eV": {"valence": -3.52, "conduction": 1.06}, "those_edges_as_the_layer_of_defects_shifts_them_eV": {"valence": -3.53, "conduction": 1.06}, "peaks_that_it_adds_in_that_gap": [{"eV": -2.43, "state": "filled", "states_on_the_near_atoms": 0.5, "mostly_on": ["Si244", "O76", "Hf90"]}], "bader_electrons_gained_by_the_electrode": -0.65, "bader_charges": {"Si244": 2.24, "O93": -1.54, "O96": -1.53, "O76": -1.38, "O101": -1.48}, "their_changes_from_the_clean_stack": {"O93": -0.17, "O96": -0.16, "O76": -0.08, "O101": -0.09}, "spin_on_the_near_atoms_muB": 0.0, "shift_of_the_oxide's_bands_eV_by_distance_from_that_interface": {"5 Å": -0.01, "8 Å": -0.01, "11 Å": -0.03, "14 Å": -0.02, "17 Å": -0.02}}, "PBEsol": {"oxide_edges_nearest_the_defect_in_the_clean_stack_eV": {"valence": -3.17, "conduction": 0.81}, "those_edges_as_the_layer_of_defects_shifts_them_eV": {"valence": -3.18, "conduction": 0.8}, "peaks_that_it_adds_in_that_gap": [{"eV": -2.22, "state": "filled", "states_on_the_near_atoms": 0.5, "mostly_on": ["Si244", "O76", "Hf90"]}], "bader_electrons_gained_by_the_electrode": -0.6, "bader_charges": {"Si244": 2.2, "O93": -1.48, "O96": -1.48, "O76": -1.32, "O101": -1.43}, "their_changes_from_the_clean_stack": {"O93": -0.17, "O96": -0.16, "O76": -0.08, "O101": -0.09}, "spin_on_the_near_atoms_muB": 0.0, "shift_of_the_oxide's_bands_eV_by_distance_from_that_interface": {"5 Å": -0.01, "8 Å": -0.01, "11 Å": -0.03, "14 Å": -0.02, "17 Å": -0.02}}}, "run_times": ["search of the defect's forms with the learned potential PET-MAD (243 atoms): 223 s on 16 vCPUs (AMD EPYC).", "relaxation with r²SCAN, 7 runs (243 atoms): 144 to 1,346 s each on 16 vCPUs (AMD EPYC, AMD EPYC 9755, Intel Xeon, Intel Xeon 6975P-C, Intel Xeon Platinum 8488C).", "single point with r²SCAN, 4 runs (243 atoms): 370 to 1,205 s each on 32 vCPUs (AMD EPYC, Intel Xeon).", "relaxations with a learned potential, and not DFT (243 atoms): 9 s on one shared H100.", "single point with HSE06 (243 atoms): 525 s on one H200.", "run in the DFT code that needed a larger machine (243 atoms): 1,915 s on 60 vCPUs (Intel Xeon).", "single point with HSE06 (243 atoms): 633 s on one H100.", "single point with LAK, 2 runs (243 atoms): 4,608 to 5,720 s each on 32 vCPUs (AMD EPYC, Intel Xeon).", "single point with PBEsol, 2 runs (243 atoms): 478 to 913 s each on 32 vCPUs (AMD EPYC)."]}